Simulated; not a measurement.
{"formula": "K2Hf3OF12", "space_group": "R-3m", "property": "relaxed structure and formation energy", "method": {"name": "r²SCAN", "program": "dft", "known_error": "On oxides and halides in our tests, it missed measured formation enthalpies by 0.07 eV per atom and volumes by 1% on average. Its competing phases and elements may have used any of our builds. Put on one zero, their energies agreed within 0.13 meV per atom in nine of ten, but about one magnetic run in fifty ended in another state."}, "notes": ["A learned potential took the relaxation's first steps, and DFT finished it. No distortion of lower symmetry was looked for, except any that an order of spins or orbitals brings, so the crystal may be unstable against one.", "The values with spin–orbit coupling rest on a further run, with no atom moved. All the others leave it out.", "The hull is built from a list of measured and predicted phases of these elements, in the same method. Most of those were relaxed by a learned potential and then loosely by DFT, which in a few left the potential's cell as it was.", "In our tests the cohesive energies of 22 transition metals missed by 0.4 eV per atom on average, and a compound carries its elements' errors in proportion.", "A label such as K1 counts that element's sites, in the structure's order.", "The formation energy is relative to bcc K, hcp Hf, O₂ molecules and F₂ molecules.", "Our list of phases has no other structure of this formula, so none was compared.", "The gap of a halide in r²SCAN is typically 25 to 35% too narrow, by our tests."], "values": {"formation_energy_eV_per_atom": -3.916, "energy_above_hull_meV_per_atom": 0, "cohesive_energy_eV_per_atom": 5.81, "band_gap_eV": 7.13, "gap_is_direct": true, "least_direct_gap_eV": 7.13, "density_g_per_cm3": 5.87, "volume_Å3_per_atom": 13.47, "magnetic_order": "none", "formation_energy_with_spin_orbit_eV_per_atom": -3.912, "band_gap_with_spin_orbit_eV": 7.09, "least_direct_gap_with_spin_orbit_eV": 7.1, "dimensions_of_bonding": 3, "is_polar": false, "nearest_neighbours_Å": {"Hf–F": 1.98, "Hf–O": 2.05, "K–F": 2.67}, "neighbours": {"K1 and K2": "12 F (6 at 2.67 to 2.70 and 6 at 3.03 to 3.07 Å) [more F from 3.63 Å]", "K3": "6 F (3 at 2.67 and 3 at 2.77 Å) [KF₆ octahedron, angles 77 to 99°; 3 more F at 3.45 Å]", "Hf": "7 F (1 at 1.98, 4 at 2.14 and 2 at 2.19 Å) and 1 O at 2.05 Å", "O": "3 Hf at 2.05 Å", "F1": "2 Hf at 2.14 Å (115° apart) and 1 K at 2.67 Å", "F2": "2 Hf at 2.14 Å (156° apart) and 1 K at 3.03 Å", "F3": "1 Hf at 1.98 Å and 2 K at 2.67 and 2.70 Å", "F4": "2 Hf at 2.19 Å (105° apart) and 2 K at 2.77 and 3.07 Å"}, "shortest_distances_of_other_pairs_Å": {"Hf–Hf": 3.47, "K–Hf": 3.85, "K–K": 3.96}, "lowest_mixture_of_other_formulas": [{"formula": "KHfF5", "space_group": "P-1", "share_of_atoms": 0.778, "formation_energy_eV_per_atom": -3.863, "structure_is_by_analogy": true}, {"formula": "HfF4", "space_group": "P4_2/m", "share_of_atoms": 0.139, "formation_energy_eV_per_atom": -4.076, "structure_is_by_analogy": true}, {"formula": "HfO2", "space_group": "P2_1/c", "share_of_atoms": 0.083, "formation_energy_eV_per_atom": -3.802, "structure_is_from": "the Materials Project"}], "energy_above_that_mixture_meV_per_atom": -29}, "measured": ["Measured at an unlisted temperature: a = 7.649 Å and c = 28.802 Å (Underwood et al., Inorganic Chemistry, 2012; COD 4331659). The relaxed volume is 0.3% smaller. In the measured cell, the relaxed fractional coordinates put every atom within 0.03 Å of its measured place.", "Measured: volume 13.51 Å³/atom (293 K, diffraction)."], "structure": {"cell": {"a": 7.648, "c": 28.713}, "sites": [["K", "3a", 0, 0, 0], ["K", "3b", 0, 0, 0.5], ["K", "6c", 0, 0, 0.1378], ["Hf", "18h", 0.1513, 0.8487, 0.2711], ["O", "6c", 0, 0, 0.2862], ["F", "18f", 0.3493, 0, 0], ["F", "18h", 0.1118, 0.8882, 0.5921], ["F", "18h", 0.1445, 0.8555, 0.2023], ["F", "18h", 0.1619, 0.8381, 0.9233]], "relaxed_in": "r²SCAN", "before_relaxation": {"source": "a measured one from the Crystallography Open Database", "space_group": "R-3m", "cell": {"a": 7.649, "c": 28.802}, "sites": [["K", "3a", 0, 0, 0], ["K", "3b", 0, 0, 0.5], ["K", "6c", 0, 0, 0.1382], ["Hf", "18h", 0.1514, 0.8486, 0.2713], ["O", "6c", 0, 0, 0.2865], ["F", "18f", 0.3502, 0, 0], ["F", "18h", 0.1117, 0.8883, 0.5929], ["F", "18h", 0.1454, 0.8546, 0.2028], ["F", "18h", 0.1623, 0.8377, 0.9236]]}}, "notes_on_the_results": {"notes": ["Through its 1 O and 7 F, Hf shares edges with 3 Hf, and corners with 2 Hf. That count leaves out K.", "The HfF₄ in the mixture lies 6 meV per atom below a measured form, which is in space group C2/c (COD 1539700).", "The relaxed crystal is itself among the listed phases, and the Materials Project or the COD lists a sample in its space group.", "No moments survive from a start with parallel spins.", "The band gap is direct, at a point near k = (0.17, 0.17, 1.5). The conduction bands are as low at a point near k = (0.33, 0.33, 0), to within 0.01 eV. Here k is in the reciprocal axes of the conventional cell."]}, "run_times": {"relaxation_and_ground_state": ["The learned potential PET-MAD, first guess at the structure, which DFT may not use (36 atoms): 14 s on 4 vCPUs (AMD EPYC).", "r²SCAN single point, 2 runs (36 atoms): 12 s (16 k-points) and 28 s (25 k-points, spin-polarised) on 4 vCPUs (AMD EPYC).", "r²SCAN single point (36 atoms, 108 k-points): 13 s on 16 vCPUs (AMD EPYC).", "r²SCAN relaxation (36 atoms, 25 k-points, 6 steps): 11 s on 16 vCPUs (AMD EPYC).", "r²SCAN single point with band energies, 2 runs (36 atoms, 25 k-points): 8 s (bands at 37 k-points) and 12 s (bands at 22 k-points) on 16 vCPUs (AMD EPYC).", "r²SCAN+SOC single point with band energies (36 atoms, 16 k-points, bands at 11 k-points): 21 s on 16 vCPUs (AMD EPYC).", "Together these used 21 vCPU-minutes."]}}